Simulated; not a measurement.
{"formula": "NaF", "space_group": "Fm-3m", "property": "the electronic and static permittivities, Born charges and optical vibrations at Γ", "method": {"name": "the dielectric response, starting from the crystal as relaxed in r²SCAN0", "program": "our DFT code", "run_in": "r²SCAN0", "as_run": ["Our DFT code calculated the response to a field and the vibrations at Γ by perturbation theory in r²SCAN0, for the relaxed crystal."], "by_quantity": ["birefringence: r²SCAN0, of the electrons alone, at long wavelengths; in size", "refractive index: r²SCAN0, of the electrons alone, at long wavelengths"], "in_general": "Perturbation theory gives the electronic permittivity and, except in most magnets, the Born charges. Where it can't take the ground state's functional, another stands in. Harmonic vibrations give the ions' part. Against measurements, r²SCAN's electronic permittivity was typically 5% off (HSE06's 2%), at worst 31% high or 66% low, and the top frequency 3%. Across 120 crystals, r²SCAN's static permittivity was typically 4% off below 20, and 21% above. Our DFT code gives the electrons' response and force constants. A repeat uses VASP. Our own scripts take slopes where runs give only forces or Berry phases, impose symmetry and sum rules, find the modes, and apply Gonze and Lee's formulas."}, "notes": ["Our DFT code calculated the response to a field and the vibrations at Γ by perturbation theory in r²SCAN0, for the relaxed crystal."], "structure": {"cell": {"a": 4.564}, "sites": [["Na", "4a", 0, 0, 0], ["F", "4b", 0.5, 0.5, 0.5]], "relaxed_in": "r²SCAN0", "starting_structure": "a measured one from the Crystallography Open Database"}, "values": {"electronic_permittivity": 1.75, "static_permittivity": 4.6, "refractive_index": 1.324, "birefringence": 0, "lowest_optical_vibration_at_Γ_in_cm⁻¹": 267, "highest_vibration_at_Γ_without_the_longitudinal_shift_in_cm⁻¹": 267, "highest_vibration_at_Γ_with_the_longitudinal_shift_in_cm⁻¹": 431}, "notes_on_the_results": {"notes": ["Electronic permittivity ε∞, with the ions held: 1.75. Well below the gap and above the vibrations, the mean gives a refractive index of 1.324.", "Born charges in e, as means over directions: Na +1.01, F −1.01.", "Static permittivity, with the ions free and the cell held: 4.57. The ions' part comes from the vibration at 267 cm⁻¹, whose kinetic energy is 55% F and 45% Na.", "Optical vibrations at Γ, without the longitudinal shift, in cm⁻¹: 267* (×3). Those marked * are infrared-active. With the field that a long polar wave brings, the highest frequency in any direction is 431 cm⁻¹."]}, "run_times": {"this_calculation": ["Our DFT code, r²SCAN0 DFPT Γ-point phonons with their ground state (2 atoms, 7×7×7 k-mesh): 9 s on 16 vCPUs (Intel Xeon).", "Our DFT code, r²SCAN0 single point (2 atoms, 5×5×5 k-mesh): 2 s on 16 vCPUs (Intel Xeon).", "Our DFT code, r²SCAN0 DFPT permittivity and Born charges with their ground state (2 atoms, 5×5×5 k-mesh): 4 s on 16 vCPUs (Intel Xeon).", "Together these used 4.0 vCPU-minutes."]}}